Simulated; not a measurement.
{"material": "amorphous W₅₈Cu₂₅Fe₁₇", "nominal_atomic_percent": {"Cu": 25.0, "Fe": 17.0, "W": 58.0}, "how_its_cells_were_made": "The learned potential PET-OMat-S 1.0 cooled 6 melts of about 100 atoms (starting temperature 2300 to 2600 K) at 19 to 60 K/ps, with its pressure corrected to DFT's, to 45% of their starting temperature, and then to 300 K in a few ps. VASP, in r²SCAN at one k-point, with collinear spin from a ferromagnetic start, then relaxed each glass's atoms and volume at 0 K. So fast a quench leaves more disorder than a real glass has, and the composition may really crystallise or unmix.", "cell": "Number 1 of 4. One cell's values scatter about the glass's.", "atoms_in_the_cell": {"Cu": 24, "Fe": 17, "W": 57}, "structure": {"method": "A learned potential's quench, relaxed in r²SCAN by VASP.", "cubic_cell_side_angstrom": 11.208, "positions_angstrom": {"Cu": [[4.63, 0.6, 9.36], [9.13, 1.09, 4.39], [6.84, 3.69, 3.57], [2.57, 0.97, 8.55], [8.79, 10.67, 6.23], [7.77, 7.77, 9.67], [5.5, 3.2, 10.21], [5.3, 3.13, 1.73], [10.87, 9.7, 7.15], [8.53, 1.64, 7.34], [3.13, 7.62, 3.97], [3.31, 3.24, 9.15], [2.62, 10.85, 4.41], [5.04, 0.19, 3.68], [7.0, 8.47, 5.69], [10.74, 1.77, 5.88], [3.59, 10.19, 7.8], [2.35, 6.15, 6.51], [5.54, 2.65, 7.8], [3.47, 2.61, 0.17], [1.94, 4.45, 11.16], [6.64, 7.74, 0.66], [1.51, 0.07, 6.56], [2.9, 6.67, 10.56]], "Fe": [[11.13, 10.75, 4.76], [9.0, 3.99, 2.31], [8.11, 0.37, 0.43], [3.2, 1.31, 2.37], [7.88, 3.57, 9.17], [9.41, 5.97, 6.2], [7.27, 10.42, 4.29], [9.71, 1.69, 1.81], [1.31, 2.46, 7.31], [9.57, 5.89, 3.61], [4.29, 7.63, 1.29], [5.23, 7.2, 10.01], [1.17, 9.01, 3.48], [7.79, 4.1, 6.92], [2.79, 3.78, 2.2], [10.89, 0.76, 8.15], [10.98, 2.93, 3.55]], "W": [[4.57, 9.54, 5.5], [10.38, 4.14, 10.84], [5.56, 8.53, 7.97], [0.17, 7.12, 7.44], [1.93, 8.74, 6.05], [0.62, 6.76, 4.51], [9.09, 6.42, 0.61], [3.97, 1.14, 6.21], [6.28, 11.01, 7.19], [6.95, 5.39, 10.41], [5.52, 4.38, 5.8], [8.16, 8.02, 2.9], [0.41, 6.43, 10.77], [0.86, 11.21, 2.44], [2.22, 6.45, 1.89], [1.62, 8.76, 0.42], [9.42, 5.83, 8.91], [3.98, 9.38, 10.62], [9.36, 10.46, 2.64], [6.49, 9.97, 10.12], [1.26, 10.14, 9.23], [4.71, 6.93, 5.87], [7.02, 1.24, 9.46], [1.32, 4.93, 8.63], [3.19, 3.71, 6.64], [8.77, 9.2, 0.38], [2.68, 7.83, 8.43], [8.77, 8.23, 7.4], [1.84, 2.1, 4.59], [4.28, 5.57, 8.42], [9.01, 3.59, 5.02], [4.78, 5.49, 3.22], [8.88, 10.51, 8.98], [10.22, 3.55, 7.88], [6.83, 6.26, 7.64], [7.25, 1.3, 2.71], [2.54, 4.88, 4.32], [0.4, 4.37, 5.83], [10.44, 8.43, 9.7], [0.91, 2.31, 9.85], [5.24, 0.74, 0.7], [4.44, 2.71, 4.11], [7.02, 5.61, 1.98], [0.92, 2.35, 1.27], [6.7, 1.76, 5.44], [10.86, 10.93, 0.04], [9.54, 1.76, 10.03], [4.52, 5.2, 0.45], [6.43, 10.03, 1.78], [9.92, 8.46, 4.91], [3.49, 9.9, 2.16], [10.8, 7.95, 1.96], [7.26, 6.08, 4.73], [2.45, 0.3, 0.09], [5.61, 8.12, 3.44], [7.59, 2.99, 0.56], [0.16, 5.0, 2.08]]}}, "density": {"method": "The volume that VASP's r²SCAN gave after the learned potential's quench.", "known_error": "Against 31 measured amorphous metals it was 3% high on average, and its root-mean-square error in a change was 9%.", "g_per_cm3": 15.3}}